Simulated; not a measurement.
{"material": "amorphous SiO₂/largely crystalline HfO₂ with an oxide layer of 75% Gd and 25% Ca", "family": "dipole layers between amorphous silica and largely crystalline hafnia", "design": {"dopant": "Gd", "codopant": "Ca", "share": 25}, "added_cations_1e14_per_cm2": {"Ca": 1.81, "Gd": 5.44}, "method": "Learned potentials made this structure. NEP89 quenched the two films, and PET-MAD relaxed them, and then, with every mass set to 25 u, melted the middle of the stack at 5000 K, held it at 3200 K for 4.5 ps, cooled it to 1400 K in 9 ps and then to 100 K, and relaxed it. r²SCAN in VASP at 420 eV (PAW, Γ point, dipole correction) then relaxed it for up to 12 steps, towards 0.12 eV/Å. Atoms tagged 0 stayed where the potentials put them, and those tagged 2 moved as one body. A threshold shift is the vacuum step of a blank, which is the same stack with a layer of HfO₂, less this stack's. The learned potential is poor for open 4f shells, so it melted Y in place of Gd, and only the DFT relaxation tells the two apart. There Gd is trivalent, with its 4f electrons held in the core, so their levels are left out of the gap. Our DFT code has no PAW file of Eu, Gd or Yb with 4f in the core, so VASP calculated these cells. The undoped ones are our DFT code's.", "check_against_measurements": "This method missed its check: for six elements, differences between mean shifts were 0.32 V off, where 0.25 was allowed and predicting no change gives 0.44. That supports a large change's direction, and not its size. The other quantities are unchecked. No measured shift was compared for Ca. Measured with Gd alone, in other stacks: about −0.35 V from a cap of unknown dose, though +0.11 V without the gate's silicon overlayer (Caraveo-Frescas et al., Applied Physics Letters, 2012).", "limits": "There is no silicon channel, gate metal or fixed charge, and the layer was put at the interface by hand. The potentials have no explicit long-range electrostatics. PET-MAD's energies favour large dipoles more than r²SCAN's do, so it probably exaggerates differences between layers. The slab's free faces can set its gap. The melt's height is fixed by an assumed volume for each oxide, which the added thickness mostly repeats.", "note": "This is one small glass. Its step scatters from glass to glass by 0.6 to 1.2 V, depending on the layer, so only the mean of many is a prediction. A state's shares are of its weight inside VASP's PAW spheres, and another division would give other shares.", "zero_of_the_shifts": "The blank only adds HfO₂ to HfO₂, which should shift nothing, yet its vacuum step lies 0.26 ± 0.05 V from that of the stack with no layer, for an unknown cause. So the zero of these shifts is unsure by about that much, and those from the blank were mostly more negative than the measured ones.", "threshold_shift_of_all_cells_V": {"mean": -0.67, "standard_error": 0.079, "cells": 127, "mean_from_the_stack_with_no_layer": -0.409}, "r2SCAN": {"vacuum_step_hafnia_less_silica_eV": -0.398, "slab_gap_eV": 4.068, "highest_filled_state_shares": {"Si": 0.0, "O": 0.95, "Hf": 0.05, "Gd": 0.0, "Ca": 0.0}, "lowest_empty_state_shares": {"Si": 0.09, "O": 0.26, "Hf": 0.03, "Gd": 0.61, "Ca": 0.01}, "threshold_shift_V": -1.623, "largest_force_left_eV_per_angstrom": 0.193, "dopants": {"Ca": {"effective_coordination_number": 4.87, "oxygen_bond_angstrom": 2.346, "share_of_its_oxygens_on_Si": 0.89, "share_of_its_oxygens_on_Hf": 0.44}, "Gd": {"effective_coordination_number": 5.2, "oxygen_bond_angstrom": 2.274, "share_of_its_oxygens_on_Si": 0.59, "share_of_its_oxygens_on_Hf": 0.52}}, "Si_O_Si_bridges": 39, "oxygens_on_one_Si": 18, "O_O_bonds": 0}, "structure_from_the_learned_potentials": {"cell_angstrom": [10.5, 10.5, 29.0], "elements": "Si O Si O Si O Si Si O O O Si O Si O O O Si O O O O Si O Si O O O O Si O O O O O O Si Si Si Si Si O O O O O Si O O O O O O O O O Si O O O Si Si O O O Si O Si O O Si Si O O Hf Hf O O Hf O Hf O O O O Hf Hf O Hf O Hf O O Hf O O O O O Hf O Hf O O O O Hf O O O O Hf O O Hf O O Hf Hf O O Hf O Hf Hf O Hf O O O Hf O O O Hf O O O O O O Hf Hf O Gd O Ca Gd Ca Gd Gd Gd O O O O O O O O Gd O O", "tags": "0101000011111101111111011001100100101110100001111000001000010100110100101212211221211221122211122111212111112212111122111222121212212212221212221111111111111111111", "positions_angstrom": [[3.743, 9.258, 7.227], [1.582, 7.754, 10.387], [0.996, 9.025, 6.386], [4.072, 7.806, 11.221], [5.669, 6.847, 7.393], [3.729, 0.395, 7.441], [1.188, 6.043, 6.066], [9.689, 3.949, 5.835], [8.669, 10.228, 10.15], [2.37, 2.648, 10.59], [9.519, 3.657, 12.411], [8.736, 1.115, 9.301], [8.051, 9.323, 12.634], [2.714, 6.913, 11.256], [6.398, 7.084, 8.818], [5.271, 9.106, 16.192], [2.279, 6.682, 12.82], [4.528, 0.02, 16.376], [10.394, 4.392, 9.946], [8.424, 2.525, 10.169], [4.163, 0.13, 11.128], [2.424, 4.053, 12.849], [3.985, 4.706, 6.188], [4.036, 0.03, 17.962], [2.06, 5.36, 13.782], [5.349, 4.508, 5.262], [6.988, 3.467, 7.096], [7.23, 5.159, 10.512], [2.991, 5.336, 15.103], [10.188, 5.199, 8.5], [9.614, 4.097, 7.462], [4.658, 3.472, 11.45], [8.946, 6.193, 8.785], [3.477, 3.138, 6.426], [10.168, 10.272, 13.954], [4.702, 2.614, 8.508], [4.837, 9.236, 11.51], [7.818, 9.151, 11.038], [3.112, 3.89, 11.352], [4.295, 1.884, 7.123], [9.798, 3.166, 10.913], [2.595, 9.152, 6.078], [4.532, 5.652, 7.438], [8.241, 4.316, 5.129], [0.747, 9.041, 7.996], [2.933, 5.391, 10.66], [9.208, 9.031, 13.782], [8.214, 7.577, 10.754], [9.938, 7.592, 13.414], [8.18, 1.117, 6.091], [0.695, 7.567, 5.719], [9.844, 1.242, 8.101], [0.072, 10.287, 5.897], [0.232, 5.026, 5.249], [1.671, 10.426, 10.051], [2.716, 5.594, 5.662], [6.854, 4.629, 5.944], [5.634, 1.477, 6.311], [7.288, 1.22, 8.502], [5.548, 2.23, 13.943], [9.772, 1.103, 6.449], [6.052, 2.651, 15.367], [5.046, 8.304, 6.891], [3.22, 8.6, 8.62], [6.264, 9.23, 10.706], [7.629, 6.464, 9.673], [6.85, 6.189, 6.454], [1.774, 8.992, 9.306], [0.929, 5.877, 7.677], [10.278, 2.436, 5.651], [1.628, 1.236, 11.053], [7.044, 1.832, 7.006], [7.052, 8.406, 19.987], [3.02, 3.165, 21.858], [5.533, 1.658, 18.67], [1.772, 6.657, 23.444], [5.875, 4.911, 23.868], [9.369, 3.124, 18.209], [0.176, 8.64, 18.258], [0.625, 4.908, 23.871], [1.772, 3.159, 23.444], [4.17, 1.432, 20.176], [8.27, 3.158, 21.858], [6.908, 1.467, 20.188], [6.7, 3.365, 18.473], [9.684, 8.407, 22.34], [7.022, 3.16, 23.445], [9.879, 6.756, 18.327], [2.734, 3.203, 19.763], [0.627, 8.408, 23.864], [4.434, 8.411, 22.34], [5.549, 10.161, 22.055], [7.178, 6.534, 18.12], [3.694, 4.897, 16.934], [3.36, 0.275, 15.286], [0.627, 1.41, 23.867], [8.269, 6.662, 21.858], [9.467, 1.417, 20.152], [8.001, 5.918, 14.74], [2.807, 10.144, 19.602], [3.068, 4.913, 23.816], [8.348, 6.873, 19.724], [0.298, 6.656, 22.055], [3.964, 3.203, 18.117], [4.165, 8.408, 20.08], [9.386, 10.222, 18.203], [8.005, 10.211, 19.749], [9.549, 8.512, 20.165], [0.3, 3.16, 22.054], [3.018, 10.159, 21.856], [0.228, 1.696, 16.145], [9.684, 4.907, 22.341], [1.758, 8.313, 19.464], [1.476, 4.94, 20.101], [0.211, 1.465, 18.312], [1.435, 10.287, 17.823], [8.319, 1.413, 23.816], [1.771, 10.158, 23.441], [9.784, 6.751, 15.323], [1.374, 3.156, 18.194], [0.481, 5.287, 14.24], [9.685, 1.41, 22.34], [5.876, 1.409, 23.87], [7.02, 6.66, 23.443], [8.167, 3.023, 19.805], [3.069, 8.41, 23.815], [2.935, 6.478, 19.647], [3.068, 1.411, 23.809], [2.001, 5.703, 17.812], [8.316, 4.911, 23.813], [4.434, 4.911, 22.341], [9.133, 4.918, 20.1], [8.32, 8.41, 23.816], [8.268, 10.161, 21.859], [0.213, 4.814, 18.443], [5.548, 3.16, 22.056], [3.019, 6.66, 21.858], [5.877, 8.412, 23.867], [5.465, 4.082, 15.984], [0.296, 10.158, 22.054], [4.058, 4.882, 20.254], [4.436, 1.41, 22.339], [7.022, 10.16, 23.445], [5.548, 6.662, 22.053], [7.471, 4.776, 16.828], [1.94, 0.98, 12.605], [8.812, 5.816, 12.451], [9.796, 3.225, 14.907], [6.332, 8.137, 14.511], [1.148, 10.347, 15.474], [6.09, 3.24, 9.927], [5.634, 8.276, 18.352], [0.424, 8.246, 16.25], [8.431, 8.544, 15.137], [0.066, 1.738, 10.8], [6.55, 10.376, 18.364], [7.678, 2.882, 15.492], [4.351, 6.444, 17.978], [5.508, 1.412, 16.422], [5.069, 9.342, 13.125], [4.051, 0.936, 13.137], [1.654, 1.31, 19.859], [9.756, 4.932, 16.451]]}, "structure_after_r2SCAN": {"cell_angstrom": [10.5, 10.5, 29.0], "elements": "Si O Si O Si O Si Si O O O Si O Si O O O Si O O O O Si O Si O O O O Si O O O O O O Si Si Si Si Si O O O O O Si O O O O O O O O O Si O O O Si Si O O O Si O Si O O Si Si O O Hf Hf O O Hf O Hf O O O O Hf Hf O Hf O Hf O O Hf O O O O O Hf O Hf O O O O Hf O O O O Hf O O Hf O O Hf Hf O O Hf O Hf Hf O Hf O O O Hf O O O Hf O O O O O O Hf Hf O Gd O Ca Gd Ca Gd Gd Gd O O O O O O O O Gd O O", "tags": "0101000011111101111111011001100100101110100001111000001000010100110100101212211221211221122211122111212111112212111122111222121212212212221212221111111111111111111", "positions_angstrom": [[3.743, 9.258, 7.227], [1.604, 7.708, 10.302], [0.996, 9.025, 6.386], [4.187, 7.883, 10.945], [5.669, 6.847, 7.393], [3.729, 0.395, 7.441], [1.188, 6.043, 6.066], [9.689, 3.949, 5.835], [8.779, 10.223, 10.073], [2.345, 2.632, 10.407], [9.562, 3.783, 12.354], [8.744, 1.131, 9.284], [8.045, 9.468, 12.522], [2.874, 6.94, 11.032], [6.398, 7.084, 8.818], [5.606, 9.56, 15.764], [2.539, 6.77, 12.605], [4.864, 0.461, 15.982], [10.44, 4.398, 9.921], [8.468, 2.529, 10.16], [4.242, 0.23, 10.78], [2.204, 4.153, 12.556], [3.985, 4.706, 6.188], [4.412, 0.464, 17.567], [2.07, 5.497, 13.5], [5.349, 4.508, 5.262], [6.988, 3.467, 7.096], [7.2, 5.144, 10.457], [2.983, 5.304, 14.788], [10.188, 5.199, 8.5], [9.614, 4.097, 7.462], [4.54, 3.375, 11.44], [8.946, 6.193, 8.785], [3.477, 3.138, 6.426], [10.122, 10.799, 13.633], [4.702, 2.614, 8.508], [4.898, 9.34, 11.228], [7.858, 9.197, 10.935], [3.041, 3.905, 11.155], [4.295, 1.884, 7.123], [9.828, 3.195, 10.906], [2.595, 9.152, 6.078], [4.532, 5.652, 7.438], [8.241, 4.316, 5.129], [0.747, 9.041, 7.996], [3.069, 5.407, 10.441], [9.326, 9.442, 13.607], [8.213, 7.598, 10.734], [10.157, 8.066, 13.23], [8.18, 1.117, 6.091], [0.695, 7.567, 5.719], [9.844, 1.242, 8.101], [0.072, 10.287, 5.897], [0.232, 5.026, 5.249], [1.627, 10.398, 10.066], [2.716, 5.594, 5.662], [6.854, 4.629, 5.944], [5.634, 1.477, 6.311], [7.288, 1.22, 8.502], [6.007, 2.434, 13.474], [9.772, 1.103, 6.449], [6.338, 3.016, 14.904], [5.046, 8.304, 6.891], [3.22, 8.6, 8.62], [6.35, 9.322, 10.461], [7.62, 6.46, 9.668], [6.85, 6.189, 6.454], [1.766, 8.991, 9.289], [0.929, 5.877, 7.677], [10.278, 2.436, 5.651], [1.649, 1.247, 11.001], [7.044, 1.832, 7.006], [7.449, 8.893, 19.529], [3.38, 3.644, 21.362], [5.903, 2.098, 18.248], [2.131, 7.136, 22.948], [6.234, 5.391, 23.372], [9.747, 3.521, 17.744], [0.57, 9.131, 17.806], [0.984, 5.387, 23.375], [2.131, 3.638, 22.948], [4.534, 1.897, 19.726], [8.629, 3.638, 21.363], [7.29, 1.927, 19.731], [7.025, 3.815, 18.057], [10.043, 8.886, 21.844], [7.381, 3.639, 22.949], [10.212, 7.263, 17.76], [3.073, 3.653, 19.317], [0.986, 8.887, 23.369], [4.793, 8.89, 21.844], [5.908, 10.64, 21.559], [7.529, 7.027, 17.709], [3.936, 5.216, 16.532], [3.696, 0.732, 14.908], [0.986, 1.889, 23.371], [8.628, 7.142, 21.362], [9.838, 1.883, 19.695], [8.161, 6.436, 14.447], [3.161, 10.59, 19.155], [3.427, 5.392, 23.32], [8.73, 7.369, 19.247], [0.657, 7.135, 21.559], [4.31, 3.608, 17.699], [4.515, 8.868, 19.617], [9.788, 10.703, 17.751], [8.386, 10.689, 19.267], [9.94, 8.978, 19.677], [0.659, 3.639, 21.558], [3.377, 10.638, 21.361], [0.628, 2.049, 15.762], [10.044, 5.387, 21.845], [2.122, 8.754, 19.022], [1.818, 5.402, 19.646], [0.611, 1.904, 17.867], [1.834, 10.726, 17.412], [8.678, 1.892, 23.32], [2.13, 10.637, 22.946], [9.986, 7.241, 15.158], [1.738, 3.654, 17.715], [0.494, 5.682, 13.874], [10.044, 1.889, 21.845], [6.235, 1.889, 23.374], [7.379, 7.14, 22.947], [8.535, 3.476, 19.323], [3.428, 8.889, 23.319], [3.272, 6.927, 19.172], [3.428, 1.891, 23.314], [2.315, 6.192, 17.386], [8.675, 5.39, 23.317], [4.793, 5.39, 21.845], [9.499, 5.395, 19.582], [8.679, 8.889, 23.32], [8.628, 10.64, 21.363], [0.532, 5.272, 17.999], [5.907, 3.639, 21.56], [3.378, 7.139, 21.362], [6.236, 8.892, 23.371], [5.652, 4.445, 15.429], [0.655, 10.638, 21.559], [4.408, 5.355, 19.76], [4.796, 1.889, 21.843], [7.382, 10.639, 22.95], [5.907, 7.141, 21.557], [7.6, 5.263, 16.398], [2.094, 1.023, 12.537], [9.17, 6.075, 12.384], [10.028, 3.54, 14.664], [6.586, 8.381, 14.193], [1.46, 10.762, 14.867], [6.115, 3.196, 9.98], [5.98, 8.717, 17.899], [0.793, 8.728, 15.795], [8.662, 8.945, 15.02], [0.092, 1.766, 10.864], [6.944, 10.857, 17.898], [7.925, 3.301, 15.142], [4.708, 6.807, 17.428], [5.816, 1.853, 16.015], [5.152, 9.506, 12.823], [4.335, 1.212, 12.766], [2.032, 1.792, 19.395], [9.946, 5.379, 16.113]]}, "run_times": ["melt and quench of 2 cells with the learned potential PET-MAD, 64 runs (163 atoms): 2,271 to 5,568 s each on 4 vCPUs (AMD EPYC, Intel Xeon).", "r²SCAN relaxation in VASP, 127 runs (163 atoms): 936 to 10,244 s each on 16 vCPUs (AMD EPYC, Intel Xeon).", "HSE06 single point in VASP, 4 runs (163 atoms): 1,462 to 2,427 s each on 16 vCPUs (AMD EPYC, Intel Xeon)."]}